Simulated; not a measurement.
{"formula": "Ca6YSe8", "space_group": "Fm-3m", "property": "orbital make-up of the electronic states", "method": {"name": "r²SCAN+rVV10, with Löwdin's projections of the states", "program": "our DFT code", "known_error": "In our tests on 61 crystals, our DFT code and VASP agreed within 0.05 eV on a centre and 1 point on a share nine times in ten, but another choice of orbitals often changes a share by 10 to 60% of itself, and typically moves a centre by 0.1 eV, or by 0.3 for an early metal's d and 0.7 for a metal's p."}, "notes": ["Our DFT code projects the states on free atoms' orbitals, made orthogonal by Löwdin's method, and our own script averages over energy, so counts and shares are approximate.", "A shell's centre is the mean energy of the middle 80% of its filled states, over all its element's atoms, and its marks are the means around their 10% and 90% points. Its count includes its share of the bonds, so a formally empty shell has one too.", "Energies are from the Fermi level, and states are counted down to −17 eV. A shell may have gaps between its marks, so its centre is a mean and needn't be a level. Weight in a distant band can pull a mark far out, and the centre too.", "Densities of states are of both spins, and are converged to about 5%, except beside narrow peaks and in dips. Those at the Fermi level are averaged over about 0.1 eV, so beside a steep edge they take in its tail.", "The rest of the states lies in shells that aren't named, such as most elements' outer s, or in no orbital, as between the atoms. Most metals' empty p shells aren't projected on, so their neighbours' counts and shares take in part of that weight.", "The empty d shell of Ca is projected on for the shares, and not for the counts.", "The d shells of Ca and Y are wide enough to take in part of the neighbours' states, so their weight in the filled states and at the Fermi level can be too high.", "These states are calculated without spin–orbit coupling, which would split Se 4p."], "values": {"filled_shells": {"Y 4d": {"electrons_per_atom": 1.9, "centre_eV": null, "lower_mark_eV": null, "upper_mark_eV": -0.8}, "Se 4p": {"electrons_per_atom": 5.2, "centre_eV": -1.33, "lower_mark_eV": -2.4, "upper_mark_eV": -0.5}}, "states_at_the_fermi_level_per_eV_per_atom": 0.48, "mean_states_per_eV_per_atom_in_ranges_from_the_fermi_level": {"−1.5 to 0 eV": 1.3, "−0.3 to 0 eV": 0.59, "0 to 0.3 eV": 0.23, "0 to 1.5 eV": 0.045}, "shares_at_the_fermi_level_percent": {"Se 4p": 93, "Ca 3d": 5, "Y 4d": 1, "the rest": 2}, "states_at_the_fermi_level_per_eV_per_atom_of_its_element": {"Ca 3d": 0.06, "Y 4d": 0.037, "Se 4p": 0.84}}, "structure": {"cell": {"a": 11.767}, "sites": [["Ca", "24d", 0, 0.25, 0.25], ["Y", "4a", 0, 0, 0], ["Se", "8c", 0.25, 0.25, 0.25], ["Se", "24e", 0.2429, 0, 0]], "relaxed_in": "r²SCAN+rVV10", "starting_structure": "a calculated one from the Alexandria database"}, "ground_state": {"method": "r²SCAN+rVV10", "program": "our DFT code", "energy_above_hull_meV_per_atom": 85, "magnetic_order": "none"}, "notes_on_the_results": {"notes": ["Part of Y 4d lies far down, among the s bands, which pull its lower mark down to −10.6 eV, and can pull its centre too, which comes out at −2.37 eV, so neither is given as a value.", "Within 1.5 eV of the Fermi level the density of states, per eV and atom and averaged over about 0.1 eV, is highest (2.83) at −1.00 eV. It stays above half of that from −1.23 to −0.78 eV. Within 1.5 eV of the Fermi level it is lowest (0.000) at the upper end of that range.", "The remaining notes are on the crystal's structure and ground state.", "The ground state's Fermi level lies about 0.3 eV below a gap of about 2.5 eV, with 1 hole between them for every 15 atoms."]}, "run_times": {"this_property": ["Our DFT code, r²SCAN+rVV10 single point with density of states, 2 runs (15 atoms, 6×6×6 k-mesh, 10×10×10 k-mesh for the density of states): 29 to 30 s each on 16 vCPUs (Intel Xeon).", "Of these, the runs added for the analysis of the shells (methods run: r²SCAN+rVV10) used 8.0 vCPU-minutes.", "Of these, the runs added for the analysis of the Fermi level (methods run: r²SCAN+rVV10) used 7.7 vCPU-minutes.", "A calculation may also rest on runs that weren't added for it."]}}